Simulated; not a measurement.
{"step": "Co(C2H5)Cl* → CoCl* + C2H5*", "face": "CoAl(110)", "about": "Part of a network of reactions for the thermal atomic layer deposition of CoAl on itself. The slab was cut from the crystal at rev-vdW-DF2's lattice (a = 2.839 Å), and is 6.2 Å thick, with its lowest 50% of atoms held and Al and Co outermost. It's the face that NiAl and RhAl have lowest in rev-vdW-DF2, and its surface energy is 5% above that of CoAl's own lowest, (210), at the middle of the film's range of chemical potentials. In rev-vdW-DF2's tests of this slab with Cl, CO and an adatom, a finer k-mesh than the energies' moved an energy of adsorption by up to 0.02 eV (0.8%), a wider cell (where the site was the same) by 0.006 eV (0.3%), and more held layers by 0.04 eV (1.9%), where the percentages are of those energies' mean size. The clean slab has no moment in rev-vdW-DF2, but r²SCAN+rVV10 has a magnetic state that is 41 meV an atom lower, which isn't used.", "method": "Plane-wave PAW DFT in our DFT code. rev-vdW-DF2 made the structures and vibrations, from starts that learned potentials proposed, and r²SCAN+rVV10, optB88-vdW and RPBE are single points on those structures. optB88-vdW is close kin to rev-vdW-DF2, so their agreement shows little, and RPBE has no dispersion, so it binds large fragments too weakly. A star marks what is adsorbed. Each fragment is alone in its cell on a clean face, where a film that grows is crowded and rough. Energies are electronic, with no zero-point energy unless they say so. The slab is Al32Co32, with its lowest 32 atoms held, in a cell of 0.91 nm² by 22.5 Å, with a dipole correction. Its k-mesh is 2×2 shifted for structures and 3×3 shifted for energies, which are extrapolated from a Gaussian smearing of 0.2 eV. Each energy had a search for lower electronic states. rev-vdW-DF2's also tested for a magnet, and the other methods have spin only where it found one. Wavenumbers are with the slab held still, so by the reduced mass the stretch of a bond to one of its atoms is too low, by up to about half where that atom is much the lighter. Reactants and products are each at their lowest found, and apart, from runs that aren't among those timed here. Atoms count as bonded within 1.22 times the sum of their covalent radii plus 0.1 Å, and hollows of different stacking aren't told apart.", "search": "The learned potential PET-MAD began 18 scans and 40 guesses with the bonds half made, and refined the lowest, which it also tried at 24 other places. Another learned potential climbed from 32 copies of the lowest tops. DFT tried 3 of the lowest paths, and a lower one may exist. Moves between sites and conformers are taken to be faster than the step. One calculator jumped between all these structures, which is the likely cause of any warning on its trajectory's energy.", "known_errors": ["Against 15 barriers of small molecules on Ru, Rh, Ir and NiAl, derived from measurements (three are those of functionals that match molecular beams, one of them RPBE), the mean absolute error was 0.41 eV (46% of the mean size) in rev-vdW-DF2, 0.50 (55%) in r²SCAN+rVV10, 0.35 (39%) in optB88-vdW and 0.16 (18%) in RPBE. On average rev-vdW-DF2 put the 7 from the gas 0.56 eV (77%) too low, the 5 splittings on the surface 0.29 eV (31%) too low and the 3 recombinations 0.28 eV (22%) too high. In rev-vdW-DF2, 29 differences between them of over 0.2 eV (0.87 on average) were 58% off, and 86% had the right sign. So rev-vdW-DF2 missed our pass mark (0.2 eV and 25%, with differences under 50% off and 85% right in sign). RPBE met it. Trends between faces are barely tested. No measured case had a halogen, a precursor or a large ligand, or was on Mo or a silicide.", "In all 26 whole reactions that were checked against tabulated enthalpies (of metal halides, carbonyls and RuO₄), all four methods put the way from the gaseous precursor to the film too far uphill, by a mean 1.6 to 1.9 eV a molecule (47% to 57% of the mean size). Their spread doesn't show this error, and how it's shared among the steps is unknown.", "A random 162 steps were searched again on PET-MAD alone, about three times as hard and from another seed. In rev-vdW-DF2 its top was over 0.1 eV lower (about 14% of a typical barrier) in 24, and that much higher in 11. Only 10 of the lower ones were converged saddles that lead to the products, and those were at most 0.5 eV lower.", "As a test of the program alone, VASP made r²SCAN+rVV10 single points on the same structures for 1099 steps of smaller fragments without spin. Its barriers differed from our DFT code's by a mean 0.004 eV (0.6% of their mean size), and by at most 0.03."], "outcome": "The top is a saddle that was converged on DFT's forces, with a negative curvature along its mode. DFT relaxations from its two sides gave the structures before and after it. Those could stop at 0.05 eV/Å, so either may be a shelf and no true minimum.", "top_above_the_reactants_eV": {"rev-vdW-DF2": 0.19, "optB88-vdW": 0.23}, "reaction_energy_eV": {"rev-vdW-DF2": -0.32, "optB88-vdW": -0.23, "RPBE": -0.31, "signs": "agree"}, "rates": {"about": "By transition-state theory, at kT/h over the highest in free energy of the top and the two sides, with no tunnelling, diffusion or count of equivalent paths. Where two fragments meet, a constant is per site, and is to be multiplied by both coverages. The adsorbate's atoms vibrate harmonically on a rigid slab, with imaginary modes and those under 50 cm⁻¹ raised to that, which understates the entropy of what is loosely bound.", "°C": [200, 300, 400], "forward": {"rev-vdW-DF2_zero_point_change_to_the_top_eV": -0.03, "rev-vdW-DF2_prefactor_over_the_top_at_300_°C_per_s": "1.3e+12", "log10_rate_constant_per_s": {"rev-vdW-DF2": [10.3, 10.6, 10.9], "r²SCAN+rVV10": [9.8, 10.2, 10.5], "optB88-vdW": [10.0, 10.3, 10.6], "RPBE": [9.8, 10.2, 10.5], "range": [0.5, 0.4, 0.4], "range_without_RPBE": [0.5, 0.4, 0.4]}}, "backward": {"rev-vdW-DF2_zero_point_change_to_the_top_eV": 0.01, "rev-vdW-DF2_prefactor_over_the_top_at_300_°C_per_s": "5.1e+12", "log10_rate_constant_per_s": {"rev-vdW-DF2": [7.1, 8.1, 8.8], "r²SCAN+rVV10": [6.0, 7.2, 8.1], "optB88-vdW": [7.7, 8.6, 9.2], "RPBE": [6.8, 7.8, 8.6], "range": [1.7, 1.4, 1.1], "range_without_RPBE": [1.7, 1.4, 1.1]}}}, "in_rev-vdW-DF2": {"apart": {"Co(C2H5)Cl*": "Co to 2 Al and 2 Co; Cl to 1 Co", "CoCl*": "Co to 2 Al and 2 Co", "C2H5*": "C to 1 Al and 2 Co"}, "along_the_path": {"before": {"eV_against_the_top_on_the_structures_mesh": -0.03, "parting_Co1–C2_Å": 2.09, "bonded": "Co to 2 Al and 2 Co; C to 1 Co"}, "top": {"eV_against_the_top_on_the_structures_mesh": 0.0, "parting_Co1–C2_Å": 2.35, "bonded": "Co to 2 Al and 2 Co; C to 1 Co"}, "after": {"eV_against_the_top_on_the_structures_mesh": -0.35, "parting_Co1–C2_Å": 3.07, "bonded": "Co to 2 Al and 2 Co; C to 2 Co; H to 1 Co"}}, "at_the_top": {"bonds_to_the_slab_Å": {"Co1–Co(s)": [2.23, 2.32], "Co1–Al(s)": [2.56, 2.66], "C2–Co(s)": [2.11]}, "own_bonds_Å": {"Co1–C2": 2.35, "C2–H3": 1.12, "C2–H4": 1.11, "C2–C5": 1.53, "C5–H6": 1.1, "C5–H7": 1.1, "C5–H8": 1.1, "Co1–Cl9": 2.12}, "bader_charge_e": -0.71, "bader_charges_e": {"Co1": 0.11, "C2": -0.29, "H3": -0.01, "H4": 0.01, "C5": 0.01, "H6": 0.02, "H7": 0.0, "H8": -0.03, "Cl9": -0.53}, "work_function_eV": {"clean": 5.0, "with_it": 5.27}, "d_band_centre_of_the_bonded_atoms_when_clean_eV": -0.72, "moment_of_the_cell_μB": 3.45, "largest_move_of_a_slab_atom_Å": 0.23, "wavenumbers_cm-1": "79i 31 67 84 111 120 134 171 200 226 355 396 492 868 936 955 1131 1182 1362 1366 1406 1424 2715 2819 2894 2951 2973", "structure_Å": "Co1 0.00 0.00 1.64; C2 -1.23 -1.96 2.01; H3 -2.11 -2.65 1.95; H4 -1.67 -1.10 2.57; C5 -0.18 -2.65 2.89; H6 -0.59 -2.83 3.89; H7 0.74 -2.05 3.01; H8 0.14 -3.63 2.48; Cl9 0.46 1.04 3.42; Al(s) 1.64 -1.32 0.02; Al(s) -1.71 1.03 0.02; Co(s) -0.88 -1.40 0.01; Co(s) 0.80 1.02 -0.17"}}, "doubts": ["Some of these results are doubtful; see the notes after them."], "notes_on_the_results": {"doubts": ["Co(C2H5)Cl* has a moment, but r²SCAN+rVV10 would make the whole slab a magnet. So that method ran without spin, and its energy includes rev-vdW-DF2's change with spin, of -0.36 eV.", "Co(C2H5)Cl* had the program's warning on its electronic state: unconfirmed state.", "CoCl* has a moment, but r²SCAN+rVV10 would make the whole slab a magnet. So that method ran without spin, and its energy includes rev-vdW-DF2's change with spin, of -0.49 eV.", "CoCl* had the program's warning on its electronic state: lower energy magnetic state.", "The top has a moment, but r²SCAN+rVV10 would make the whole slab a magnet. So that method ran without spin, and its energy includes rev-vdW-DF2's change with spin, of -0.58 eV."]}, "run_times": ["a search for a fragment's poses with the learned potential PET-MAD (73 atoms): 304 s on 16 vCPUs (AMD EPYC).", "a search for a step's saddles with the learned potential PET-MAD (73 atoms): 904 s on 16 vCPUs (AMD EPYC).", "rev-vdW-DF2 search for a saddle and its ends in our DFT code, with the learned potential PET-MAD choosing the steps, 3 runs (73 atoms): 742 to 2,734 s each on 16 vCPUs (AMD EPYC).", "rev-vdW-DF2 relaxation of a slab in our DFT code (64 atoms): 17 s on 16 vCPUs (AMD EPYC).", "rev-vdW-DF2 single point on a slab in our DFT code, with a search for lower electronic states, 4 runs (64 to 73 atoms): 11 to 480 s each on 16 vCPUs (AMD EPYC, Intel Xeon).", "r²SCAN+rVV10 single point on a slab in our DFT code, with a search for lower electronic states, 2 runs (64 to 73 atoms): 62 to 185 s each on 16 vCPUs (AMD EPYC, Intel Xeon).", "optB88-vdW single point on a slab in our DFT code, with a search for lower electronic states, 2 runs (64 to 73 atoms): 23 to 1,289 s each on 16 vCPUs (AMD EPYC, Intel Xeon).", "RPBE single point on a slab in our DFT code, with a search for lower electronic states, 2 runs (64 to 73 atoms): 15 to 1,682 s each on 16 vCPUs (AMD EPYC, Intel Xeon).", "searches for saddles and their ends with a learned potential, and not DFT (73 atoms): 32 s on one shared H100.", "rev-vdW-DF2 force constants of an adsorbate by finite differences in our DFT code, 2 runs (73 atoms): 557 to 664 s each on 16 vCPUs (Intel Xeon)."]}